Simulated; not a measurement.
{"material": "amorphous In₇₄Si₂₆ oxide", "family": "amorphous oxide semiconductors", "design": {"base": "In", "second": "Si", "second_percent": 26, "third": null, "third_percent": 0, "fourth": null, "fourth_percent": 0}, "nominal_atomic_percent": {"In": 28.14, "O": 61.98, "Si": 9.89}, "method": "One cell of this glass, which learned potentials quenched from the melt and DFT then relaxed. One cell's values scatter about the glass's. Springs kept the hot anions from pairing. So fast a quench leaves more disorder than a real glass has, and the composition may really crystallise or unmix. VASP then calculated the cells in r²SCAN+rVV10 at one k-point, without spin. A cell counts as relaxed if no force is over 0.15 eV/Å. A learned potential proposes how the ions follow a strain or a field, and directions in which it slides are pinned. That can leave one cell's modulus a fifth too high. The moduli are Voigt's averages, an upper bound. Neighbours are counted within 1.32 times the cation's usual distance to its three nearest anions, and their means are over the cations. The mean bond length averages each kind of bond's median. The formation energy is from the elements' crystals and molecules, whose runs had their own cutoff and k-meshes, with no correction. The electrons' responses are plain r²SCAN's. The spectrum is of independent electrons on a finer mesh, with the empty bands raised by HSE06's shift. Tauc's line is fitted where α is 30,000 to 200,000 per cm, and no gap is given where it ends well below the cells' lowest transitions. The index is at 633 nm, from ε∞ in a finite field, with that spectrum's dispersion.", "check_against_measurements": {"summary": "Against measurements on dense films and bulk glasses of oxides and oxynitrides, this method's mean error, and its root-mean-square error in a change, were: density 1% low and 5% (45 cases); Young's modulus 18% low and 21% (29 cases); index 1% high and 3% (34 cases); dielectric constant κ 3% low and 37% (76 cases); Tauc gap 13% low and 23% (31 cases, and 1 with no value). Over amorphous materials of all sorts, they were 1% high and 2% for 50 bond lengths, and 1% high and 13% for 53 coordination numbers. No formation energy or thermal conductivity was compared.", "properties": {"density": {"bar": "met", "least_change_taken_as_resolved": "12%"}, "Young's modulus": {"bar": "missed, with an error in a change of 21% (23% among films), against a bar of 11% and 64% for predicting no change", "least_change_taken_as_resolved": "26%"}, "refractive index": {"bar": "missed, with an error in a change of 4.1% among films, against a bar of 3.5% and 19% for predicting no change", "least_change_taken_as_resolved": "7%"}, "dielectric constant κ": {"bar": "missed, with an error in a change of 37% (45% among films), against a bar of 15% and 90% for predicting no change", "least_change_taken_as_resolved": "57%"}, "mean bond length": {"bar": "missed, with an error in a change of 2.7% among films, against a bar of 2% and 22% for predicting no change", "least_change_taken_as_resolved": "4%"}, "mean coordination number": {"bar": "missed, with an error in a change of 13% (15% among films), against a bar of 10% and 69% for predicting no change", "least_change_taken_as_resolved": "17%"}}}, "atoms_in_the_cell": {"In": 28, "O": 60, "Si": 9}, "density_g_per_cm3": 6.093, "youngs_modulus_gpa": 106.589, "mean_coordination": 5.514, "mean_bond_length_angstrom": 2.074, "formation_energy_ev_per_atom": -2.109, "bulk_modulus_gpa": 100.748, "shear_modulus_gpa": 40.263, "failures": [], "structure_from_the_learned_potential": {"cubic_cell_side_angstrom": 10.719, "positions_angstrom": {"In": [[8.973, 0.335, 2.718], [7.727, 4.104, 3.47], [2.436, 0.794, 7.405], [4.251, 4.854, 3.877], [8.76, 7.489, 2.893], [5.674, 9.864, 6.174], [4.953, 1.935, 4.555], [8.11, 3.99, 7.004], [1.47, 2.119, 3.809], [6.317, 7.267, 8.523], [0.838, 5.318, 3.714], [1.33, 0.571, 0.594], [0.226, 9.123, 4.829], [3.065, 7.701, 6.237], [2.3, 4.769, 0.933], [8.617, 9.074, 10.486], [0.811, 8.6, 8.577], [6.083, 2.225, 1.375], [0.836, 8.307, 1.217], [10.034, 6.599, 6.537], [3.436, 7.758, 2.851], [9.819, 1.362, 8.726], [3.834, 9.469, 9.87], [9.427, 5.916, 10.192], [6.012, 6.28, 1.05], [3.957, 4.363, 7.478], [6.434, 0.609, 9.139], [10.012, 3.093, 1.291]], "O": [[0.945, 3.495, 5.181], [0.079, 9.623, 10.445], [9.251, 8.597, 6.065], [6.138, 5.534, 4.66], [10.156, 7.032, 8.605], [9.618, 7.488, 0.892], [9.161, 0.689, 4.72], [2.107, 9.234, 3.663], [1.682, 6.645, 2.085], [2.273, 3.965, 2.932], [1.503, 0.12, 5.42], [3.742, 6.56, 7.796], [5.259, 9.944, 8.213], [6.604, 2.637, 8.521], [5.76, 0.394, 2.394], [5.913, 5.066, 8.346], [4.228, 5.831, 1.973], [4.996, 1.618, 10.449], [2.08, 7.444, 9.871], [10.128, 9.236, 2.896], [2.677, 2.668, 0.448], [3.356, 5.067, 9.894], [4.085, 9.118, 4.965], [7.704, 10.609, 6.871], [10.144, 4.519, 6.968], [8.309, 4.386, 9.193], [7.734, 9.496, 1.744], [0.181, 4.756, 0.409], [1.03, 7.893, 6.431], [9.864, 4.088, 3.132], [7.951, 6.04, 6.386], [10.282, 6.794, 4.356], [2.65, 9.401, 7.919], [5.921, 7.672, 6.484], [1.939, 4.706, 7.28], [0.266, 1.316, 2.32], [4.17, 3.586, 5.546], [7.988, 8.677, 8.467], [8.289, 0.418, 9.949], [0.841, 2.202, 7.546], [10.174, 10.177, 7.861], [3.628, 2.529, 8.396], [5.346, 8.341, 2.139], [5.629, 3.303, 3.075], [7.35, 7.889, 4.342], [2.694, 0.632, 9.629], [7.609, 2.963, 5.227], [7.38, 6.943, 10.307], [4.68, 7.415, 9.977], [6.248, 4.099, 0.198], [2.59, 9.555, 0.954], [3.223, 0.964, 3.566], [5.792, 9.828, 0.036], [10.704, 1.922, 10.436], [3.9, 0.587, 5.921], [3.001, 6.438, 4.551], [7.697, 5.765, 2.202], [6.519, 0.765, 5.108], [8.141, 2.204, 1.961], [8.807, 2.007, 7.05]], "Si": [[8.027, 1.302, 5.718], [3.516, 2.058, 9.941], [8.797, 9.487, 7.308], [3.358, 6.584, 9.397], [6.061, 9.723, 1.638], [6.839, 6.795, 5.386], [2.95, 10.395, 4.624], [0.827, 3.678, 6.802], [6.701, 4.016, 9.369]]}}, "structure_relaxed_by_dft": {"cubic_cell_side_angstrom": 10.646, "positions_angstrom": {"In": [[8.896, 0.347, 2.71], [7.633, 4.077, 3.451], [2.453, 0.799, 7.342], [4.165, 4.752, 3.83], [8.682, 7.431, 2.865], [5.689, 9.703, 6.032], [5.006, 1.839, 4.467], [8.066, 3.952, 6.947], [1.455, 2.09, 3.858], [6.188, 7.371, 8.5], [0.824, 5.304, 3.733], [1.368, 0.605, 0.65], [0.145, 9.185, 4.822], [3.0, 7.627, 6.202], [2.276, 4.735, 0.943], [8.574, 9.06, 10.45], [0.8, 8.582, 8.542], [6.041, 2.201, 1.314], [0.81, 8.287, 1.268], [9.952, 6.596, 6.491], [3.389, 7.696, 2.849], [9.777, 1.433, 8.701], [3.801, 9.388, 9.829], [9.341, 5.886, 10.116], [5.936, 6.24, 1.028], [3.997, 4.337, 7.389], [6.41, 0.551, 8.983], [9.937, 3.095, 1.326]], "O": [[0.922, 3.511, 5.183], [0.099, 9.61, 10.403], [9.105, 8.592, 6.029], [6.052, 5.462, 4.592], [10.054, 7.031, 8.551], [9.543, 7.451, 0.885], [9.209, 0.622, 4.726], [2.019, 9.175, 3.662], [1.638, 6.599, 2.091], [2.224, 3.905, 2.921], [1.526, 0.188, 5.403], [3.761, 6.564, 7.773], [5.303, 9.656, 8.126], [6.562, 2.612, 8.377], [5.639, 0.398, 2.343], [5.914, 5.059, 8.239], [4.158, 5.761, 1.954], [5.005, 1.55, 10.303], [2.021, 7.375, 9.817], [10.041, 9.193, 2.862], [2.732, 2.632, 0.48], [3.314, 4.988, 9.81], [4.049, 8.989, 4.851], [7.626, 10.632, 6.899], [10.095, 4.536, 7.01], [8.278, 4.294, 9.167], [7.66, 9.451, 1.758], [0.172, 4.74, 0.418], [0.982, 7.922, 6.385], [9.763, 4.089, 3.159], [7.928, 5.949, 6.232], [10.182, 6.786, 4.334], [2.655, 9.338, 7.869], [5.872, 7.568, 6.416], [1.987, 4.754, 7.216], [0.258, 1.316, 2.352], [4.14, 3.458, 5.485], [7.935, 8.684, 8.452], [8.235, 0.472, 9.895], [0.897, 2.241, 7.555], [10.127, 10.168, 7.805], [3.625, 2.503, 8.305], [5.292, 8.261, 2.125], [5.58, 3.268, 3.014], [7.246, 7.855, 4.286], [2.674, 0.62, 9.563], [7.503, 2.873, 5.185], [7.305, 6.889, 10.211], [4.6, 7.33, 10.011], [6.146, 4.051, 0.156], [2.609, 9.487, 0.999], [3.209, 0.944, 3.525], [5.78, 9.718, 0.006], [0.024, 1.945, 10.413], [3.962, 0.507, 5.873], [2.929, 6.347, 4.54], [7.619, 5.716, 2.165], [6.597, 0.619, 4.92], [8.07, 2.187, 1.965], [8.865, 2.02, 6.949]], "Si": [[8.026, 1.271, 5.669], [3.518, 2.034, 9.855], [8.734, 9.485, 7.296], [3.305, 6.516, 9.354], [5.994, 9.646, 1.623], [6.775, 6.715, 5.312], [2.941, 10.305, 4.573], [0.851, 3.709, 6.804], [6.653, 3.981, 9.269]]}}, "run_times": ["melt and quench on the learned potential PET-MAD-S 1.6 (with VASP's single points, to correct its pressure), 6 runs (97 to 100 atoms): 2,360 to 5,986 s each on 16 vCPUs (AMD EPYC, Intel Xeon).", "r²SCAN+rVV10 relaxation in VASP, 6 runs (97 to 100 atoms): 552 to 3,564 s each on 16 vCPUs (AMD EPYC, Intel Xeon).", "r²SCAN response to a field in VASP, 4 runs (100 atoms): 1,108 to 2,644 s each on 16 vCPUs (AMD EPYC, Intel Xeon).", "r²SCAN response to a field in VASP (again, by damped steps, as the Born charges had missed their sum rule) (100 atoms): 8,107 s on 16 vCPUs (AMD EPYC).", "r²SCAN+rVV10 force constants in VASP, 4 runs (100 atoms): 681 to 1,046 s each on 16 vCPUs (AMD EPYC).", "r²SCAN+rVV10 elastic constants in VASP, 6 runs (97 to 100 atoms): 1,024 to 1,883 s each on 16 vCPUs (AMD EPYC, Intel Xeon).", "HSE06 levels in VASP, 4 runs (100 atoms): 217 to 304 s each on 16 vCPUs (AMD EPYC).", "r²SCAN optical spectrum in VASP, 4 runs (100 atoms): 1,151 to 1,312 s each on 16 vCPUs (AMD EPYC, Intel Xeon)."]}